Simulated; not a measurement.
{"formula": "Y6RhS5", "space_group": "C2/m", "property": "optical response and colour of a metal", "method": {"name": "r²SCAN", "program": "dft", "known_error": "In our tests on 21 metals, its reflectance near 633 nm missed the measured one by 4 percentage points in the median, but by 19 to 28 in copper, TiN and AuAl₂, and in an earlier test by 38 in VN."}, "notes": ["The spectrum is that of independent particles, without local fields or spin–orbit coupling. The free electrons' damping isn't calculated, but taken as 0.1 eV. The transitions between bands are smeared by 0.1 eV, and their lifetimes, which would smooth peaks and dips, are left out.", "A reflectance is a flat surface's at normal incidence, and the colour is that of its mirror reflection in daylight. They and ε are means over polarisations. The film is free-standing and has that mean ε, and the sunlight is AM1.5G. The sphere is far smaller than the wavelength, and a value for a range is a mean over photon energy.", "The lowest plasmon is taken as the first energy at which ε₁ rises through zero with an ε₂ under 2, or under 5 if that zero is sharp. The strongest peak of energy loss can lie far higher. Over 8 eV ε₁ often grazes zero, so the plasmon can be many eV wide, and another zero could have counted. Its energy hasn't been tested against measurement."], "values": {"unscreened_plasma_energy_of_free_electrons_eV": 2.35, "least_unscreened_plasma_energy_over_polarisations_eV": 2.17, "polarisation_of_plasmon_and_onset": "in the direction in which the crystal conducts best", "lowest_plasmon_eV": 12.68, "interband_onset_eV": null, "reflectance_percent": {"450 nm": 32, "550 nm": 34, "633 nm": 49, "650 nm": 50}, "permittivity_at_633_nm": {"ε1": -3.0, "ε2": 9.2}, "interband_ε2": {"0.5 eV": 44, "0.75 eV": 35, "1 eV": 25, "1.25 eV": 19, "1.5 eV": 15, "2 eV": 8.2, "3 eV": 5.9, "5 eV": 5.2}, "plasmonic_quality_−ε1/ε2_at_633_nm": 0.33, "colour_CIELAB": {"L*": 67, "a*": 11, "b*": 6, "C*": 13}, "sunlight_absorbed_by_an_opaque_piece_percent": 52, "daylight_through_a_10_nm_film_percent": 52, "width_of_hyperbolic_range_eV": 0.0, "absorption_of_a_small_sphere_in_water_um2_per_um3": {"400 to 700 nm": 26, "700 to 1350 nm": 8.7}, "mean_interband_ε2_from_800_to_2500_nm": 27}, "structure": {"cell": {"a": 6.842, "b": 11.862, "c": 6.817, "beta": 109.58}, "sites": [["Y", "4i", 0.2453, 0, 0.7532], ["Y", "8j", 0.2446, 0.164, 0.2441], ["Rh", "2a", 0, 0, 0], ["S", "2d", 0, 0.5, 0.5], ["S", "4g", 0, 0.3341, 0], ["S", "4h", 0, 0.1717, 0.5]], "relaxed_in": "r²SCAN", "starting_structure": "a calculated one from the Alexandria database"}, "ground_state": {"method": "r²SCAN", "program": "dft", "energy_above_hull_meV_per_atom": 5, "magnetic_order": "none"}, "notes_on_the_results": {"notes": ["The free electrons' plasma energy is 2.35 eV (2.6 at 7° from a, 2.3 nearly perpendicular to the ab plane and 2.2 along b). The plasmon is given for light polarised in the direction in which the crystal conducts best. That polarisation's ε₁ first rises through zero at 2.19 eV, but with an ε₂ of 6.4 that is too damped to count as a plasmon. The lowest zero that is sharp, or has little loss, is the plasmon at 12.68 eV.", "Up to 8 eV, the mean ε₂ of the transitions between bands has a local peak of 7.4 at 6.3 eV. For light polarised in the direction in which the crystal conducts best, the ε₂ of the transitions between bands is already over 1 at 0.3 eV, the lowest energy that is looked at, so no onset is given. A clear window, in which it stays under 1 just above the plasmon, is looked for only where the plasmon lies under 5 eV.", "At 633 nm, depending on the polarisation, the reflectance runs from 47 to 51%, a contrast of 4 points.", "Between 0.5 and 5 eV, a small sphere of it in water absorbs with its most prominent peak at 3.18 eV, where its cross-section for each volume is 34 μm² per μm³ and ε is 0.52 + 5.2i for the polarisation that absorbs most. The sphere's plasmon needs ε₁ near −3.5 and a small ε₂.", "From 0.35 eV to 1.29 eV, ε₁ is negative for one polarisation and positive for another, and that is the widest of several such stretches. But to count as hyperbolic it has to be larger in size than ε₂ in both, and no such range is 0.05 eV wide. Within that stretch it comes nearest at 1.12 eV, where ε is −8.6 + 21i along b and 3.8 + 22i at 16° from c."]}, "run_times": {"this_property": ["r²SCAN single point with independent-particle optics (12 atoms, 294 k-points, 109 empty bands): 34 min on 16 vCPUs (AMD EPYC)."]}}